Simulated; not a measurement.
{"formula": "Pd2Ga", "space_group": "Pnma", "property": "relaxed structure and ground state", "method": {"name": "MS2", "program": "VASP 6.6.1", "in_general": "The crystal is relaxed with density functional theory in VASP, a plane-wave PAW code, using MS2, a meta-GGA functional, with spin. DFT starts from a learned potential's guess (PET-MAD or PET-OMat) where that lies near the starting structure, and from the starting structure too where the guess goes far. A few collinear magnetic orders are tried wherever a moment survives, and the relaxation keeps the starting symmetry unless such an order lowers it. All this is at 0 K, for perfectly ordered crystals, without zero-point energy, spin–orbit coupling, a Hubbard U or long-range dispersion forces. VASP gives the energies, forces and stresses, and our own optimiser moves the atoms and the cell, with the stress corrected for the finite cutoff. In our tests, runs on one structure settled in states up to 0.17 eV per atom apart, and volumes were up to 8% too small."}, "structure": {"cell": {"a": 5.471, "b": 4.043, "c": 7.773}, "sites": [["Pd", "4c", 0.0428, 0.25, 0.2099], ["Pd", "4c", 0.1642, 0.25, 0.5668], ["Ga", "4c", 0.2012, 0.25, 0.8933]], "relaxed_in": "MS2", "starting_structure": "a measured one from the Crystallography Open Database", "before_relaxation": {"space_group": "Pnma", "cell": {"a": 5.483, "b": 4.056, "c": 7.786}, "sites": [["Pd", "4c", 0.0429, 0.25, 0.2106], ["Pd", "4c", 0.1651, 0.25, 0.5666], ["Ga", "4c", 0.2016, 0.25, 0.8932]]}}, "values": {"volume_Å3_per_atom": 14.33, "density_g_per_cm3": 10.91, "formation_energy_eV_per_atom": -0.67, "band_gap_eV": 0.0, "magnetic_order": "none"}, "measured": ["Measured at 295 K: a = 5.483 Å, b = 4.056 Å and c = 7.786 Å (Kovnir et al., Zeitschrift für Kristallographie - New Crystal Structures 223, 7, 2008; COD 8102983). The relaxed volume is 0.7% smaller. In the measured cell, the relaxed fractional coordinates put every atom within 0.01 Å of its measured place."], "notes_on_the_results": {"notes": ["Relaxed Pd₂Ga: space group Pnma, 12 atoms in the primitive cell, 14.33 Å³ per atom, 10.91 g/cm³", "Neighbours: Pd1 has 5 Ga (2 at 2.55, 1 at 2.61 and 2 at 2.84 Å) and 8 Pd at 2.81 to 2.99 Å. Pd2 has 5 Ga (2 at 2.54, 2 at 2.55 and 1 at 2.95 Å) and 8 Pd at 2.81 to 2.99 Å. Ga has 10 Pd at 2.54 to 2.95 Å. The shortest Ga–Ga distance is 3.42 Å.", "Formation energy: −0.670 eV per atom, from fcc Pd (space group Fm-3m, ferromagnetic in MS2, unlike the real metal) and α-Ga (space group Cmce).", "Magnetism: no moments. No lower state came from starting with parallel spins.", "Band gap (MS2): none, so it is a metal. The density of states at the Fermi level, averaged over about 0.1 eV, is 0.43 per eV per atom."]}, "run_times": {"this_calculation": ["VASP, MS2 single point, 2 runs (12 atoms, light settings): 8.5 min (36 k-points, spin-polarised) and 11 min (140 k-points) on 4 vCPUs (AMD EPYC).", "VASP, MS2 single point, 2 runs (12 atoms): 5.8 min (140 k-points, spin-polarised, light settings) and 10 min (280 k-points) on 16 vCPUs (AMD EPYC).", "The learned potential PET-OMat, finite-difference Hessian to precondition DFT's relaxation, 2 runs (12 atoms): 7 to 9 s each on 4 vCPUs (Intel Xeon).", "VASP, MS2 relaxation, 2 runs (12 atoms): 11 min (120 k-points, 4 steps) and 24 min (280 k-points, 3 steps) on 16 vCPUs (AMD EPYC).", "VASP, MS2 single point with band energies (12 atoms, 280 k-points, bands at 150 k-points): 17 min on 16 vCPUs (AMD EPYC).", "Together these used 20 vCPU-hours."]}}